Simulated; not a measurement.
{"formula": "KAg2SbS4", "space_group": "I-42m", "property": "a calculation that gave no result", "of": "the paramagnet's gap, local moments and mass enhancement, from its d electrons' repulsion", "method": {"name": "DFT+DMFT, starting from the crystal as relaxed in r²SCAN+rVV10", "program": "Quantum ESPRESSO 7.5", "settings": {"double_counting": "fixed", "kelvin": 600, "anion_u": true}, "in_general": "Dynamical mean-field theory solves open d shells' density–density repulsion by quantum Monte Carlo, without magnetic order, spin–orbit coupling or correlations between atoms. It starts from DFT, with a fixed U lowering anions' p levels. U is from linear response (±0.5 eV), and J 70% of the atom's. Gaps are mostly within 1 eV of measurement (Fe₂O₃'s is nearly doubled), γ within about threefold. Some Mott insulators stay metallic. Its bands are r²SCAN's, or PBEsol's if that loop fails, lets a d count run away or loses a high spin. In our tests its gaps on r²SCAN's and PBEsol's bands differed by up to about 0.8 eV, either way. On r²SCAN's its γ was lower in 9 of 10 metals, typically by 15%, and so further below measurement in 8. On r²SCAN's bands over a third of the high-spin oxides of Mn, Fe and Co didn't settle, and so got no values. On PBEsol's, the fluoride MnF₂'s gap is 2 to 4 eV too narrow. Quantum ESPRESSO gives the bands and U. TRIQS gives the orbitals and lattice sums, and w2dynamics the Monte Carlo, which TRIQS repeats. Our own scripts run the loop, fit the self-energy, and derive gaps, masses and γ."}, "notes": ["Its times may leave out other runs that it had begun."], "structure": {"cell": {"a": 6.865, "c": 8.349}, "sites": [["K", "2a", 0, 0, 0], ["Ag", "4d", 0, 0.5, 0.25], ["Sb", "2b", 0, 0, 0.5], ["S", "8i", 0.1996, 0.1996, 0.3409]], "relaxed_in": "r²SCAN+rVV10", "starting_structure": "a measured one from the Crystallography Open Database"}, "notes_on_the_results": {"notes": ["In PBEsol without spin, the d shell of Ag has under 0.25 states in the nearest 1.5 eV of the filled bands or of the empty ones. That is this method's cut-off, so it finds no open shell to correlate."]}, "run_times": {"this_calculation": ["Quantum ESPRESSO, PBEsol ground state with its orbital projections (8 atoms): 17 s on 16 vCPUs (Intel Xeon)."]}}